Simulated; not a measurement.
{"material": "amorphous Hf₀.₉Er₀.₁O₁.₉₅ on GaN", "family": "amorphous insulators on GaN and silicon carbide", "design": {"channel": "GaN", "host": "Hf", "guest": "Er", "share": 0.1, "nitrogen": 0}, "what": "one periodic stack of amorphous Hf₀.₉Er₀.₁O₁.₉₅ and GaN(0001), with two interfaces", "formula": "Er4Ga120Hf32H18N120O79", "method": "Quenched from the melt with the learned potential PET-MAD, and partly relaxed in r²SCAN (our DFT code) with the channel's inner planes held. The barriers use this stack's line-up, HSE06 edges for the channel, and dielectric-dependent PBE0 edges for the vibrating glass. The channel is two mirrored halves, whose backs are capped with hydrogen and face each other across a gap.", "check_against_measurements": {"summary": "Barriers for holes were compared with 18 photoemission values from three groups, mostly of simple oxides on GaN. A change of insulator within one group's values was 0.63 eV off, against 1.03 eV for predicting no change, but among the metal oxides alone it was hardly better than predicting no change. Barriers for electrons failed the same check (1.6 eV off, no better than no change), and oxynitrides, the interface's own dipole and the other properties are unchecked.", "properties": {"barrier for holes": {"bar": "missed, with an error in a change of 0.63 eV, where 0.5 was allowed and predicting no change gives 1.03", "least_change_taken_as_resolved": "0.65 eV"}}, "failed": {"barrier for electrons": "an error in a change of 1.63 eV, against a bar of 0.50 and 1.60 for predicting no change"}}, "known_limit": "Against 12 measured cases on GaN and SiC, ten of this method's conduction edges were within about 0.8 eV, as often high as low. MgO's was about 3 eV too low, and that of an oxide of Al and Ti 1.5 eV too high. So a change in the barrier for electrons between insulators was no better than predicting none. Where our DFT code holds a lanthanide's 4f shell in the core, it uses pslibrary's PAW files with an added f projector. That projector was set by agreement with VASP, so a repeat in VASP isn't wholly independent.", "caveats": ["The learned potential treated Er as Y. DFT has Er with its 4f shell in the core, so the edges leave out any 4f levels.", "By our own rule, a cell is partly crystallised if its cations' strongest Bragg peak is over half a perfect crystal's. Glassy ones have 0.15 to 0.4 of it, and some lie between.", "The hybrid's gaps of these glasses can miss those of real films by about 2 eV either way. Silica's is 9.9 eV against a measured 8.9 (Afanas'ev and Stesmans, 2000), and MgO's barriers on GaN are 2.3 eV for holes and 0.1 for electrons, against a measured 1.2 and 2.8 (Supardan and colleagues, 2019)."], "against_photoemission": "This very pair wasn't compared. In the check's HfO₂ on GaN, the barrier for holes is 0.31 eV above the median of 2 series of measurements (whose values span 1.3 eV). This design may miss by another amount.", "quench_ps": 13.8, "partly_crystallised": false, "strongest_bragg_peak_of_the_cations": 0.314, "barriers_ev": {"electrons": 1.577, "holes": 1.346}, "r2scan_gap_at_one_k_point_ev": 2.37, "largest_force_left_ev_angstrom": 0.077, "structure_from_learned_potential": {"lattice_angstrom": [[9.567, 5.524, 0.0], [-9.567, 5.524, 0.0], [0.0, 0.0, 44.476]], "sites_fractional": [["Ga", 0.9985, 0.4977, 0.6314], ["Ga", 0.1624, 0.8294, 0.6288], ["Ga", 0.9973, 0.9959, 0.6313], ["Ga", 0.1656, 0.334, 0.6309], ["Ga", 0.3304, 0.665, 0.6296], ["Ga", 0.3313, 0.1619, 0.6296], ["Ga", 0.4939, 0.4937, 0.632], ["Ga", 0.6629, 0.8286, 0.6307], ["Ga", 0.4965, 0.991, 0.6305], ["Ga", 0.6604, 0.3241, 0.6285], ["Ga", 0.8282, 0.6619, 0.6304], ["Ga", 0.8289, 0.1617, 0.6331], ["N", 0.162, 0.6619, 0.6159], ["N", 0.3329, 0.9957, 0.6157], ["N", 0.1636, 0.165, 0.617], ["N", 0.3302, 0.4977, 0.6162], ["N", 0.4978, 0.8277, 0.6154], ["N", 0.4971, 0.3296, 0.6158], ["N", 0.6609, 0.6602, 0.6168], ["N", 0.8306, 0.9971, 0.6173], ["N", 0.6644, 0.1591, 0.6163], ["N", 0.8305, 0.495, 0.6169], ["N", 0.9933, 0.8296, 0.616], ["N", 0.9949, 0.3292, 0.6173], ["Ga", 0.1661, 0.6657, 0.5722], ["Ga", 0.3339, 0.9998, 0.5722], ["Ga", 0.166, 0.1665, 0.5727], ["Ga", 0.3333, 0.4996, 0.5725], ["Ga", 0.5, 0.8327, 0.5721], ["Ga", 0.4996, 0.3333, 0.5722], ["Ga", 0.6657, 0.6656, 0.5728], ["Ga", 0.8329, 0.9999, 0.5731], ["Ga", 0.6668, 0.1652, 0.5725], ["Ga", 0.8336, 0.4997, 0.5726], ["Ga", 0.9988, 0.8332, 0.5723], ["Ga", 0.9989, 0.3325, 0.573], ["N", 0.0, 0.5, 0.5581], ["N", 0.1667, 0.8333, 0.5581], ["N", 0.0, 0.0, 0.5581], ["N", 0.1667, 0.3333, 0.5581], ["N", 0.3333, 0.6667, 0.5581], ["N", 0.3333, 0.1667, 0.5581], ["N", 0.5, 0.5, 0.5581], ["N", 0.6667, 0.8333, 0.5581], ["N", 0.5, 0.0, 0.5581], ["N", 0.6667, 0.3333, 0.5581], ["N", 0.8333, 0.6667, 0.5581], ["N", 0.8333, 0.1667, 0.5581], ["Ga", 0.0, 0.5, 0.5141], ["Ga", 0.1667, 0.8333, 0.5141], ["Ga", 0.0, 0.0, 0.5141], ["Ga", 0.1667, 0.3333, 0.5141], ["Ga", 0.3333, 0.6667, 0.5141], ["Ga", 0.3333, 0.1667, 0.5141], ["Ga", 0.5, 0.5, 0.5141], ["Ga", 0.6667, 0.8333, 0.5141], ["Ga", 0.5, 0.0, 0.5141], ["Ga", 0.6667, 0.3333, 0.5141], ["Ga", 0.8333, 0.6667, 0.5141], ["Ga", 0.8333, 0.1667, 0.5141], ["N", 0.1667, 0.6667, 0.4997], ["N", 0.3333, 1.0, 0.4997], ["N", 0.1667, 0.1667, 0.4997], ["N", 0.3333, 0.5, 0.4997], ["N", 0.5, 0.8333, 0.4997], ["N", 0.5, 0.3333, 0.4997], ["N", 0.6667, 0.6667, 0.4997], ["N", 0.8333, 1.0, 0.4997], ["N", 0.6667, 0.1667, 0.4997], ["N", 0.8333, 0.5, 0.4997], ["N", 0.0, 0.8333, 0.4997], ["N", 1.0, 0.3333, 0.4997], ["Ga", 0.1667, 0.6667, 0.4557], ["Ga", 0.3333, 1.0, 0.4557], ["Ga", 0.1667, 0.1667, 0.4557], ["Ga", 0.3333, 0.5, 0.4557], ["Ga", 0.5, 0.8333, 0.4557], ["Ga", 0.5, 0.3333, 0.4557], ["Ga", 0.6667, 0.6667, 0.4557], ["Ga", 0.8333, 1.0, 0.4557], ["Ga", 0.6667, 0.1667, 0.4557], ["Ga", 0.8333, 0.5, 0.4557], ["Ga", 0.0, 0.8333, 0.4557], ["Ga", 1.0, 0.3333, 0.4557], ["N", 0.0, 0.5, 0.4413], ["N", 0.1667, 0.8333, 0.4413], ["N", 0.0, 0.0, 0.4413], ["N", 0.1667, 0.3333, 0.4413], ["N", 0.3333, 0.6667, 0.4413], ["N", 0.3333, 0.1667, 0.4413], ["N", 0.5, 0.5, 0.4413], ["N", 0.6667, 0.8333, 0.4413], ["N", 0.5, 0.0, 0.4413], ["N", 0.6667, 0.3333, 0.4413], ["N", 0.8333, 0.6667, 0.4413], ["N", 0.8333, 0.1667, 0.4413], ["Ga", 0.0, 0.5, 0.3973], ["Ga", 0.1667, 0.8333, 0.3973], ["Ga", 0.0, 0.0, 0.3973], ["Ga", 0.1667, 0.3333, 0.3973], ["Ga", 0.3333, 0.6667, 0.3973], ["Ga", 0.3333, 0.1667, 0.3973], ["Ga", 0.5, 0.5, 0.3973], ["Ga", 0.6667, 0.8333, 0.3973], ["Ga", 0.5, 0.0, 0.3973], ["Ga", 0.6667, 0.3333, 0.3973], ["Ga", 0.8333, 0.6667, 0.3973], ["Ga", 0.8333, 0.1667, 0.3973], ["N", 0.1667, 0.6667, 0.3829], ["N", 0.3333, 1.0, 0.3829], ["N", 0.1667, 0.1667, 0.3829], ["N", 0.3333, 0.5, 0.3829], ["N", 0.5, 0.8333, 0.3829], ["N", 0.5, 0.3333, 0.3829], ["N", 0.6667, 0.6667, 0.3829], ["N", 0.8333, 1.0, 0.3829], ["N", 0.6667, 0.1667, 0.3829], ["N", 0.8333, 0.5, 0.3829], ["N", 0.0, 0.8333, 0.3829], ["N", 1.0, 0.3333, 0.3829], ["H", 0.3333, 1.0, 0.3599], ["H", 0.1667, 0.1667, 0.3599], ["H", 0.3333, 0.5, 0.3599], ["H", 0.5, 0.8333, 0.3599], ["H", 0.6667, 0.6667, 0.3599], ["H", 0.6667, 0.1667, 0.3599], ["H", 0.8333, 0.5, 0.3599], ["H", 0.0, 0.8333, 0.3599], ["H", 1.0, 0.3333, 0.3599], ["Ga", 0.9969, 0.5003, 0.0038], ["Ga", 0.1674, 0.8319, 0.9993], ["Ga", 0.004, 0.0018, 0.9977], ["Ga", 0.1707, 0.3363, 0.0013], ["Ga", 0.3344, 0.6674, 0.0016], ["Ga", 0.3369, 0.1686, 0.9998], ["Ga", 0.5059, 0.505, 0.002], ["Ga", 0.6669, 0.833, 0.9991], ["Ga", 0.501, 0.0002, 0.0015], ["Ga", 0.6683, 0.3338, 0.9997], ["Ga", 0.835, 0.6712, 0.9997], ["Ga", 0.8381, 0.1693, 0.999], ["N", 0.1679, 0.6678, 0.0154], ["N", 0.3328, 0.0001, 0.0139], ["N", 0.1693, 0.1675, 0.014], ["N", 0.3371, 0.5025, 0.0151], ["N", 0.502, 0.8342, 0.0149], ["N", 0.503, 0.3353, 0.0147], ["N", 0.6699, 0.671, 0.0151], ["N", 0.8352, 0.9997, 0.0128], ["N", 0.6701, 0.1675, 0.0141], ["N", 0.8289, 0.5021, 0.0152], ["N", 0.003, 0.8355, 0.0141], ["N", 0.0033, 0.3349, 0.0153], ["Ga", 0.1671, 0.6675, 0.0589], ["Ga", 0.3328, 0.9998, 0.0581], ["Ga", 0.1669, 0.1662, 0.058], ["Ga", 0.3338, 0.5003, 0.0588], ["Ga", 0.5008, 0.8335, 0.0586], ["Ga", 0.5006, 0.3334, 0.0584], ["Ga", 0.6678, 0.6679, 0.0586], ["Ga", 0.8337, 0.9998, 0.0573], ["Ga", 0.6678, 0.1672, 0.0581], ["Ga", 0.8317, 0.5006, 0.0587], ["Ga", 0.0008, 0.8341, 0.0578], ["Ga", 0.0003, 0.3329, 0.0588], ["N", 0.0, 0.5, 0.0728], ["N", 0.1667, 0.8333, 0.0728], ["N", 0.0, 0.0, 0.0728], ["N", 0.1667, 0.3333, 0.0728], ["N", 0.3333, 0.6667, 0.0728], ["N", 0.3333, 0.1667, 0.0728], ["N", 0.5, 0.5, 0.0728], ["N", 0.6667, 0.8333, 0.0728], ["N", 0.5, 0.0, 0.0728], ["N", 0.6667, 0.3333, 0.0728], ["N", 0.8333, 0.6667, 0.0728], ["N", 0.8333, 0.1667, 0.0728], ["Ga", 0.0, 0.5, 0.1168], ["Ga", 0.1667, 0.8333, 0.1168], ["Ga", 0.0, 0.0, 0.1168], ["Ga", 0.1667, 0.3333, 0.1168], ["Ga", 0.3333, 0.6667, 0.1168], ["Ga", 0.3333, 0.1667, 0.1168], ["Ga", 0.5, 0.5, 0.1168], ["Ga", 0.6667, 0.8333, 0.1168], ["Ga", 0.5, 0.0, 0.1168], ["Ga", 0.6667, 0.3333, 0.1168], ["Ga", 0.8333, 0.6667, 0.1168], ["Ga", 0.8333, 0.1667, 0.1168], ["N", 0.1667, 0.6667, 0.1312], ["N", 0.3333, 1.0, 0.1312], ["N", 0.1667, 0.1667, 0.1312], ["N", 0.3333, 0.5, 0.1312], ["N", 0.5, 0.8333, 0.1312], ["N", 0.5, 0.3333, 0.1312], ["N", 0.6667, 0.6667, 0.1312], ["N", 0.8333, 1.0, 0.1312], ["N", 0.6667, 0.1667, 0.1312], ["N", 0.8333, 0.5, 0.1312], ["N", 0.0, 0.8333, 0.1312], ["N", 1.0, 0.3333, 0.1312], ["Ga", 0.1667, 0.6667, 0.1752], ["Ga", 0.3333, 1.0, 0.1752], ["Ga", 0.1667, 0.1667, 0.1752], ["Ga", 0.3333, 0.5, 0.1752], ["Ga", 0.5, 0.8333, 0.1752], ["Ga", 0.5, 0.3333, 0.1752], ["Ga", 0.6667, 0.6667, 0.1752], ["Ga", 0.8333, 1.0, 0.1752], ["Ga", 0.6667, 0.1667, 0.1752], ["Ga", 0.8333, 0.5, 0.1752], ["Ga", 0.0, 0.8333, 0.1752], ["Ga", 1.0, 0.3333, 0.1752], ["N", 0.0, 0.5, 0.1896], ["N", 0.1667, 0.8333, 0.1896], ["N", 0.0, 0.0, 0.1896], ["N", 0.1667, 0.3333, 0.1896], ["N", 0.3333, 0.6667, 0.1896], ["N", 0.3333, 0.1667, 0.1896], ["N", 0.5, 0.5, 0.1896], ["N", 0.6667, 0.8333, 0.1896], ["N", 0.5, 0.0, 0.1896], ["N", 0.6667, 0.3333, 0.1896], ["N", 0.8333, 0.6667, 0.1896], ["N", 0.8333, 0.1667, 0.1896], ["Ga", 0.0, 0.5, 0.2336], ["Ga", 0.1667, 0.8333, 0.2336], ["Ga", 0.0, 0.0, 0.2336], ["Ga", 0.1667, 0.3333, 0.2336], ["Ga", 0.3333, 0.6667, 0.2336], ["Ga", 0.3333, 0.1667, 0.2336], ["Ga", 0.5, 0.5, 0.2336], ["Ga", 0.6667, 0.8333, 0.2336], ["Ga", 0.5, 0.0, 0.2336], ["Ga", 0.6667, 0.3333, 0.2336], ["Ga", 0.8333, 0.6667, 0.2336], ["Ga", 0.8333, 0.1667, 0.2336], ["N", 0.1667, 0.6667, 0.248], ["N", 0.3333, 1.0, 0.248], ["N", 0.1667, 0.1667, 0.248], ["N", 0.3333, 0.5, 0.248], ["N", 0.5, 0.8333, 0.248], ["N", 0.5, 0.3333, 0.248], ["N", 0.6667, 0.6667, 0.248], ["N", 0.8333, 1.0, 0.248], ["N", 0.6667, 0.1667, 0.248], ["N", 0.8333, 0.5, 0.248], ["N", 0.0, 0.8333, 0.248], ["N", 1.0, 0.3333, 0.248], ["H", 0.3333, 1.0, 0.2709], ["H", 0.1667, 0.1667, 0.2709], ["H", 0.3333, 0.5, 0.2709], ["H", 0.5, 0.8333, 0.2709], ["H", 0.6667, 0.6667, 0.2709], ["H", 0.6667, 0.1667, 0.2709], ["H", 0.8333, 0.5, 0.2709], ["H", 0.0, 0.8333, 0.2709], ["H", 1.0, 0.3333, 0.2709], ["Hf", 0.503, 0.7893, 0.7008], ["O", 0.4534, 0.1325, 0.7198], ["O", 0.026, 0.3698, 0.8138], ["O", 0.6061, 0.2343, 0.7852], ["Hf", 0.6613, 0.666, 0.9281], ["O", 0.9956, 0.001, 0.6737], ["Hf", 0.1753, 0.3242, 0.8252], ["Hf", 0.6051, 0.4116, 0.8762], ["Hf", 0.052, 0.7298, 0.7501], ["O", 0.6948, 0.2713, 0.9012], ["O", 0.0267, 0.0015, 0.9567], ["O", 0.7868, 0.1013, 0.7946], ["O", 0.1465, 0.345, 0.6728], ["O", 0.254, 0.8654, 0.7277], ["O", 0.8772, 0.4188, 0.7804], ["O", 0.8975, 0.106, 0.8984], ["Hf", 0.1739, 0.5197, 0.6996], ["O", 0.1745, 0.7661, 0.8414], ["O", 0.0949, 0.5758, 0.7377], ["O", 0.4965, 0.9933, 0.9597], ["O", 0.565, 0.7547, 0.9013], ["O", 0.6573, 0.8138, 0.6723], ["O", 0.3528, 0.6201, 0.7242], ["O", 0.6207, 0.425, 0.718], ["O", 0.2548, 0.5215, 0.7822], ["O", 0.342, 0.0325, 0.9032], ["Hf", 0.7526, 0.6843, 0.8119], ["O", 0.2031, 0.2536, 0.9071], ["Hf", 0.1072, 0.8718, 0.8159], ["O", 0.9928, 0.6504, 0.9139], ["O", 0.8345, 0.8139, 0.9055], ["O", 0.1895, 0.1513, 0.7183], ["O", 0.3769, 0.197, 0.9587], ["Hf", 0.7851, 0.2706, 0.8158], ["Hf", 0.7081, 0.4067, 0.7577], ["O", 0.3009, 0.0471, 0.8391], ["Hf", 0.2366, 0.1901, 0.7632], ["O", 0.2941, 0.5034, 0.8471], ["Hf", 0.8129, 0.477, 0.6937], ["O", 0.1502, 0.8084, 0.9573], ["O", 0.8296, 0.7002, 0.9584], ["Er", 0.3615, 0.905, 0.8695], ["O", 0.5552, 0.9632, 0.7285], ["Er", 0.4728, 0.5807, 0.7615], ["O", 0.09, 0.9634, 0.8935], ["O", 0.1017, 0.1482, 0.8504], ["O", 0.8765, 0.1912, 0.9588], ["Er", 0.2821, 0.6852, 0.8135], ["O", 0.0267, 0.4224, 0.9164], ["O", 0.884, 0.0251, 0.7299], ["Hf", 0.9091, 0.0337, 0.7735], ["Er", 0.8129, 0.7994, 0.7038], ["Hf", 0.4522, 0.2232, 0.8165], ["O", 0.4128, 0.31, 0.854], ["Hf", 0.5167, 0.1481, 0.9301], ["O", 0.4576, 0.4527, 0.6719], ["Hf", 0.0262, 0.2497, 0.9297], ["O", 0.6338, 0.8068, 0.9575], ["O", 0.1508, 0.8376, 0.6688], ["O", 0.6043, 0.0702, 0.8387], ["O", 0.3253, 0.677, 0.96], ["O", 0.4607, 0.2778, 0.9072], ["Hf", 0.0567, 0.4127, 0.7673], ["O", 0.8611, 0.5878, 0.733], ["Hf", 0.8387, 0.4413, 0.9283], ["Hf", 0.7327, 0.1108, 0.8775], ["O", 0.8302, 0.1561, 0.6761], ["Hf", 0.2671, 0.1454, 0.8809], ["O", 0.4853, 0.5077, 0.9], ["O", 0.7228, 0.5222, 0.9118], ["O", 0.2096, 0.8157, 0.7832], ["O", 0.6604, 0.3034, 0.6703], ["O", 0.5175, 0.5177, 0.9599], ["Hf", 0.4863, 0.8294, 0.9332], ["O", 0.3452, 0.0982, 0.7778], ["O", 0.5585, 0.0027, 0.9046], ["O", 0.0211, 0.8602, 0.7243], ["O", 0.6204, 0.7369, 0.7289], ["O", 0.7669, 0.8561, 0.7918], ["O", 0.9293, 0.8352, 0.8387], ["O", 0.9788, 0.5132, 0.9635], ["O", 0.066, 0.3352, 0.726], ["Hf", 0.2002, 0.977, 0.6988], ["O", 0.3265, 0.6681, 0.6712], ["Hf", 0.0018, 0.1669, 0.697], ["O", 0.9986, 0.5052, 0.6748], ["Hf", 0.3689, 0.3555, 0.9361], ["O", 0.6759, 0.3195, 0.9578], ["O", 0.6493, 0.5287, 0.7815], ["Hf", 0.1473, 0.6377, 0.9341], ["O", 0.8559, 0.2792, 0.8563], ["O", 0.5174, 0.9734, 0.6713], ["O", 0.0826, 0.2342, 0.7782], ["O", 0.3322, 0.3087, 0.8013], ["O", 0.9419, 0.7154, 0.7903], ["Hf", 0.4266, 0.314, 0.7019], ["Hf", 0.49, 0.6313, 0.8622], ["O", 0.3278, 0.148, 0.6708], ["Hf", 0.925, 0.9614, 0.8724], ["O", 0.4539, 0.7908, 0.8472], ["Hf", 0.0047, 0.8397, 0.9323], ["O", 0.308, 0.7475, 0.9059], ["O", 0.7697, 0.3064, 0.724], ["O", 0.8123, 0.6386, 0.6721], ["O", 0.6522, 0.3414, 0.8373], ["O", 0.7484, 0.9482, 0.8537], ["O", 0.4655, 0.8677, 0.787], ["O", 0.0735, 0.0036, 0.7836], ["Hf", 0.6249, 0.9089, 0.8157], ["O", 0.3807, 0.3722, 0.7422], ["Hf", 0.4055, 0.9708, 0.7571], ["Hf", 0.6256, 0.136, 0.7], ["O", 0.6569, 0.5944, 0.8528], ["O", 0.5516, 0.6817, 0.8142], ["O", 0.1968, 0.3423, 0.9596]]}, "structure_after_r2scan": {"lattice_angstrom": [[9.567, 5.524, 0.0], [-9.567, 5.524, 0.0], [0.0, 0.0, 44.476]], "sites_fractional": [["Ga", 0.9996, 0.4981, 0.6313], ["Ga", 0.163, 0.8285, 0.6288], ["Ga", 0.9983, 0.9963, 0.6312], ["Ga", 0.1667, 0.3345, 0.6311], ["Ga", 0.3319, 0.6652, 0.6296], ["Ga", 0.3325, 0.1615, 0.6304], ["Ga", 0.4946, 0.4929, 0.632], ["Ga", 0.6633, 0.8283, 0.6312], ["Ga", 0.4981, 0.992, 0.6308], ["Ga", 0.6617, 0.3244, 0.6287], ["Ga", 0.8291, 0.6627, 0.6305], ["Ga", 0.8303, 0.1624, 0.6329], ["N", 0.1636, 0.6619, 0.6158], ["N", 0.3335, 0.9956, 0.616], ["N", 0.1653, 0.1654, 0.6173], ["N", 0.3315, 0.4978, 0.6163], ["N", 0.4991, 0.8282, 0.6157], ["N", 0.4976, 0.3285, 0.616], ["N", 0.6614, 0.6605, 0.6169], ["N", 0.8314, 0.9969, 0.6175], ["N", 0.6657, 0.1596, 0.6163], ["N", 0.8314, 0.4955, 0.617], ["N", 0.9943, 0.8299, 0.6159], ["N", 0.9961, 0.3296, 0.6173], ["Ga", 0.1663, 0.6658, 0.5722], ["Ga", 0.3341, 0.9999, 0.5724], ["Ga", 0.1665, 0.1668, 0.5729], ["Ga", 0.3333, 0.4997, 0.5726], ["Ga", 0.5001, 0.8329, 0.5723], ["Ga", 0.4995, 0.3331, 0.5724], ["Ga", 0.6655, 0.6657, 0.5729], ["Ga", 0.833, 0.9999, 0.5732], ["Ga", 0.6669, 0.1652, 0.5725], ["Ga", 0.8336, 0.4998, 0.5727], ["Ga", 0.9988, 0.8332, 0.5723], ["Ga", 0.9991, 0.3326, 0.5731], ["N", 0.0, 0.5, 0.5581], ["N", 0.1667, 0.8333, 0.5581], ["N", 0.0, 0.0, 0.5581], ["N", 0.1667, 0.3333, 0.5581], ["N", 0.3333, 0.6667, 0.5581], ["N", 0.3333, 0.1667, 0.5581], ["N", 0.5, 0.5, 0.5581], ["N", 0.6667, 0.8333, 0.5581], ["N", 0.5, 0.0, 0.5581], ["N", 0.6667, 0.3333, 0.5581], ["N", 0.8333, 0.6667, 0.5581], ["N", 0.8333, 0.1667, 0.5581], ["Ga", 0.0, 0.5, 0.5141], ["Ga", 0.1667, 0.8333, 0.5141], ["Ga", 0.0, 0.0, 0.5141], ["Ga", 0.1667, 0.3333, 0.5141], ["Ga", 0.3333, 0.6667, 0.5141], ["Ga", 0.3333, 0.1667, 0.5141], ["Ga", 0.5, 0.5, 0.5141], ["Ga", 0.6667, 0.8333, 0.5141], ["Ga", 0.5, 0.0, 0.5141], ["Ga", 0.6667, 0.3333, 0.5141], ["Ga", 0.8333, 0.6667, 0.5141], ["Ga", 0.8333, 0.1667, 0.5141], ["N", 0.1667, 0.6667, 0.4997], ["N", 0.3333, 1.0, 0.4997], ["N", 0.1667, 0.1667, 0.4997], ["N", 0.3333, 0.5, 0.4997], ["N", 0.5, 0.8333, 0.4997], ["N", 0.5, 0.3333, 0.4997], ["N", 0.6667, 0.6667, 0.4997], ["N", 0.8333, 1.0, 0.4997], ["N", 0.6667, 0.1667, 0.4997], ["N", 0.8333, 0.5, 0.4997], ["N", 0.0, 0.8333, 0.4997], ["N", 1.0, 0.3333, 0.4997], ["Ga", 0.1667, 0.6667, 0.4557], ["Ga", 0.3333, 1.0, 0.4557], ["Ga", 0.1667, 0.1667, 0.4557], ["Ga", 0.3333, 0.5, 0.4557], ["Ga", 0.5, 0.8333, 0.4557], ["Ga", 0.5, 0.3333, 0.4557], ["Ga", 0.6667, 0.6667, 0.4557], ["Ga", 0.8333, 1.0, 0.4557], ["Ga", 0.6667, 0.1667, 0.4557], ["Ga", 0.8333, 0.5, 0.4557], ["Ga", 0.0, 0.8333, 0.4557], ["Ga", 1.0, 0.3333, 0.4557], ["N", 0.0, 0.5, 0.4413], ["N", 0.1667, 0.8333, 0.4413], ["N", 0.0, 0.0, 0.4413], ["N", 0.1667, 0.3333, 0.4413], ["N", 0.3333, 0.6667, 0.4413], ["N", 0.3333, 0.1667, 0.4413], ["N", 0.5, 0.5, 0.4413], ["N", 0.6667, 0.8333, 0.4413], ["N", 0.5, 0.0, 0.4413], ["N", 0.6667, 0.3333, 0.4413], ["N", 0.8333, 0.6667, 0.4413], ["N", 0.8333, 0.1667, 0.4413], ["Ga", 0.0, 0.5, 0.3973], ["Ga", 0.1667, 0.8333, 0.3973], ["Ga", 0.0, 0.0, 0.3973], ["Ga", 0.1667, 0.3333, 0.3973], ["Ga", 0.3333, 0.6667, 0.3973], ["Ga", 0.3333, 0.1667, 0.3973], ["Ga", 0.5, 0.5, 0.3973], ["Ga", 0.6667, 0.8333, 0.3973], ["Ga", 0.5, 0.0, 0.3973], ["Ga", 0.6667, 0.3333, 0.3973], ["Ga", 0.8333, 0.6667, 0.3973], ["Ga", 0.8333, 0.1667, 0.3973], ["N", 0.1667, 0.6667, 0.3829], ["N", 0.3333, 1.0, 0.3829], ["N", 0.1667, 0.1667, 0.3829], ["N", 0.3333, 0.5, 0.3829], ["N", 0.5, 0.8333, 0.3829], ["N", 0.5, 0.3333, 0.3829], ["N", 0.6667, 0.6667, 0.3829], ["N", 0.8333, 1.0, 0.3829], ["N", 0.6667, 0.1667, 0.3829], ["N", 0.8333, 0.5, 0.3829], ["N", 0.0, 0.8333, 0.3829], ["N", 1.0, 0.3333, 0.3829], ["H", 0.3333, 1.0, 0.3599], ["H", 0.1667, 0.1667, 0.3599], ["H", 0.3333, 0.5, 0.3599], ["H", 0.5, 0.8333, 0.3599], ["H", 0.6667, 0.6667, 0.3599], ["H", 0.6667, 0.1667, 0.3599], ["H", 0.8333, 0.5, 0.3599], ["H", 0.0, 0.8333, 0.3599], ["H", 1.0, 0.3333, 0.3599], ["Ga", 0.9977, 0.5037, 0.0032], ["Ga", 0.1674, 0.8348, 0.999], ["Ga", 0.0047, 0.0047, 0.9979], ["Ga", 0.1713, 0.3393, 0.0012], ["Ga", 0.3345, 0.6705, 0.001], ["Ga", 0.3374, 0.172, 0.9995], ["Ga", 0.5068, 0.5078, 0.0017], ["Ga", 0.667, 0.836, 0.9989], ["Ga", 0.5019, 0.004, 0.0012], ["Ga", 0.6692, 0.337, 0.9996], ["Ga", 0.8355, 0.6744, 0.9993], ["Ga", 0.8394, 0.1725, 0.9987], ["N", 0.1686, 0.6708, 0.0151], ["N", 0.3334, 0.0032, 0.0137], ["N", 0.1703, 0.1709, 0.014], ["N", 0.3381, 0.506, 0.0148], ["N", 0.502, 0.8373, 0.0146], ["N", 0.5038, 0.3382, 0.0146], ["N", 0.6706, 0.674, 0.0149], ["N", 0.8357, 0.0026, 0.0127], ["N", 0.6713, 0.1707, 0.0139], ["N", 0.8299, 0.5052, 0.015], ["N", 0.0034, 0.8378, 0.014], ["N", 0.0042, 0.3384, 0.015], ["Ga", 0.1673, 0.6679, 0.0586], ["Ga", 0.3327, 0.0002, 0.058], ["Ga", 0.1669, 0.1665, 0.0579], ["Ga", 0.3339, 0.5008, 0.0586], ["Ga", 0.5007, 0.8338, 0.0583], ["Ga", 0.5006, 0.3337, 0.0583], ["Ga", 0.6678, 0.6681, 0.0584], ["Ga", 0.8338, 0.0001, 0.0573], ["Ga", 0.6679, 0.1675, 0.058], ["Ga", 0.8318, 0.5009, 0.0585], ["Ga", 0.0004, 0.834, 0.0578], ["Ga", 0.0004, 0.3334, 0.0586], ["N", 0.0, 0.5, 0.0728], ["N", 0.1667, 0.8333, 0.0728], ["N", 0.0, 0.0, 0.0728], ["N", 0.1667, 0.3333, 0.0728], ["N", 0.3333, 0.6667, 0.0728], ["N", 0.3333, 0.1667, 0.0728], ["N", 0.5, 0.5, 0.0728], ["N", 0.6667, 0.8333, 0.0728], ["N", 0.5, 0.0, 0.0728], ["N", 0.6667, 0.3333, 0.0728], ["N", 0.8333, 0.6667, 0.0728], ["N", 0.8333, 0.1667, 0.0728], ["Ga", 0.0, 0.5, 0.1168], ["Ga", 0.1667, 0.8333, 0.1168], ["Ga", 0.0, 0.0, 0.1168], ["Ga", 0.1667, 0.3333, 0.1168], ["Ga", 0.3333, 0.6667, 0.1168], ["Ga", 0.3333, 0.1667, 0.1168], ["Ga", 0.5, 0.5, 0.1168], ["Ga", 0.6667, 0.8333, 0.1168], ["Ga", 0.5, 0.0, 0.1168], ["Ga", 0.6667, 0.3333, 0.1168], ["Ga", 0.8333, 0.6667, 0.1168], ["Ga", 0.8333, 0.1667, 0.1168], ["N", 0.1667, 0.6667, 0.1312], ["N", 0.3333, 1.0, 0.1312], ["N", 0.1667, 0.1667, 0.1312], ["N", 0.3333, 0.5, 0.1312], ["N", 0.5, 0.8333, 0.1312], ["N", 0.5, 0.3333, 0.1312], ["N", 0.6667, 0.6667, 0.1312], ["N", 0.8333, 1.0, 0.1312], ["N", 0.6667, 0.1667, 0.1312], ["N", 0.8333, 0.5, 0.1312], ["N", 0.0, 0.8333, 0.1312], ["N", 1.0, 0.3333, 0.1312], ["Ga", 0.1667, 0.6667, 0.1752], ["Ga", 0.3333, 1.0, 0.1752], ["Ga", 0.1667, 0.1667, 0.1752], ["Ga", 0.3333, 0.5, 0.1752], ["Ga", 0.5, 0.8333, 0.1752], ["Ga", 0.5, 0.3333, 0.1752], ["Ga", 0.6667, 0.6667, 0.1752], ["Ga", 0.8333, 1.0, 0.1752], ["Ga", 0.6667, 0.1667, 0.1752], ["Ga", 0.8333, 0.5, 0.1752], ["Ga", 0.0, 0.8333, 0.1752], ["Ga", 1.0, 0.3333, 0.1752], ["N", 0.0, 0.5, 0.1896], ["N", 0.1667, 0.8333, 0.1896], ["N", 0.0, 0.0, 0.1896], ["N", 0.1667, 0.3333, 0.1896], ["N", 0.3333, 0.6667, 0.1896], ["N", 0.3333, 0.1667, 0.1896], ["N", 0.5, 0.5, 0.1896], ["N", 0.6667, 0.8333, 0.1896], ["N", 0.5, 0.0, 0.1896], ["N", 0.6667, 0.3333, 0.1896], ["N", 0.8333, 0.6667, 0.1896], ["N", 0.8333, 0.1667, 0.1896], ["Ga", 0.0, 0.5, 0.2336], ["Ga", 0.1667, 0.8333, 0.2336], ["Ga", 0.0, 0.0, 0.2336], ["Ga", 0.1667, 0.3333, 0.2336], ["Ga", 0.3333, 0.6667, 0.2336], ["Ga", 0.3333, 0.1667, 0.2336], ["Ga", 0.5, 0.5, 0.2336], ["Ga", 0.6667, 0.8333, 0.2336], ["Ga", 0.5, 0.0, 0.2336], ["Ga", 0.6667, 0.3333, 0.2336], ["Ga", 0.8333, 0.6667, 0.2336], ["Ga", 0.8333, 0.1667, 0.2336], ["N", 0.1667, 0.6667, 0.248], ["N", 0.3333, 1.0, 0.248], ["N", 0.1667, 0.1667, 0.248], ["N", 0.3333, 0.5, 0.248], ["N", 0.5, 0.8333, 0.248], ["N", 0.5, 0.3333, 0.248], ["N", 0.6667, 0.6667, 0.248], ["N", 0.8333, 1.0, 0.248], ["N", 0.6667, 0.1667, 0.248], ["N", 0.8333, 0.5, 0.248], ["N", 0.0, 0.8333, 0.248], ["N", 1.0, 0.3333, 0.248], ["H", 0.3333, 1.0, 0.2709], ["H", 0.1667, 0.1667, 0.2709], ["H", 0.3333, 0.5, 0.2709], ["H", 0.5, 0.8333, 0.2709], ["H", 0.6667, 0.6667, 0.2709], ["H", 0.6667, 0.1667, 0.2709], ["H", 0.8333, 0.5, 0.2709], ["H", 0.0, 0.8333, 0.2709], ["H", 1.0, 0.3333, 0.2709], ["Hf", 0.5019, 0.7901, 0.7013], ["O", 0.4757, 0.1524, 0.7224], ["O", 0.0223, 0.3766, 0.8132], ["O", 0.606, 0.2424, 0.7854], ["Hf", 0.661, 0.6749, 0.9277], ["O", 0.003, 0.0023, 0.674], ["Hf", 0.175, 0.3366, 0.8248], ["Hf", 0.6052, 0.4238, 0.8755], ["Hf", 0.0493, 0.7367, 0.75], ["O", 0.6982, 0.2799, 0.9014], ["O", 0.027, 0.0061, 0.9571], ["O", 0.787, 0.1106, 0.7943], ["O", 0.1482, 0.3468, 0.6728], ["O", 0.2474, 0.8854, 0.7277], ["O", 0.8757, 0.4282, 0.7798], ["O", 0.8988, 0.1157, 0.8979], ["Hf", 0.1735, 0.5224, 0.6996], ["O", 0.1816, 0.7788, 0.841], ["O", 0.0952, 0.5835, 0.7371], ["O", 0.4982, 0.0029, 0.9594], ["O", 0.5647, 0.7644, 0.901], ["O", 0.6579, 0.8141, 0.6728], ["O", 0.3509, 0.6233, 0.7249], ["O", 0.6248, 0.4341, 0.7169], ["O", 0.253, 0.5276, 0.7829], ["O", 0.3436, 0.0427, 0.9023], ["Hf", 0.7526, 0.6935, 0.8114], ["O", 0.2035, 0.2621, 0.9068], ["Hf", 0.1084, 0.8798, 0.8157], ["O", 0.993, 0.659, 0.9134], ["O", 0.8345, 0.823, 0.9054], ["O", 0.1888, 0.1573, 0.7185], ["O", 0.3769, 0.2042, 0.9584], ["Hf", 0.7866, 0.2812, 0.8156], ["Hf", 0.7047, 0.4116, 0.7572], ["O", 0.3016, 0.0575, 0.8391], ["Hf", 0.2352, 0.1972, 0.7635], ["O", 0.2934, 0.5153, 0.8466], ["Hf", 0.8153, 0.4805, 0.6938], ["O", 0.1505, 0.8153, 0.957], ["O", 0.8296, 0.7052, 0.958], ["Er", 0.3649, 0.9164, 0.8689], ["O", 0.5515, 0.9633, 0.7284], ["Er", 0.468, 0.5814, 0.7622], ["O", 0.0904, 0.9743, 0.8935], ["O", 0.1024, 0.1589, 0.8496], ["O", 0.8796, 0.1984, 0.9586], ["Er", 0.2881, 0.7005, 0.8126], ["O", 0.0288, 0.4318, 0.9161], ["O", 0.8806, 0.0285, 0.7296], ["Hf", 0.9081, 0.042, 0.7731], ["Er", 0.8021, 0.7909, 0.7045], ["Hf", 0.4529, 0.2341, 0.8162], ["O", 0.4136, 0.3211, 0.8536], ["Hf", 0.5177, 0.1573, 0.9294], ["O", 0.4588, 0.4509, 0.6717], ["Hf", 0.0277, 0.2587, 0.929], ["O", 0.6323, 0.8131, 0.9574], ["O", 0.146, 0.8318, 0.6688], ["O", 0.6054, 0.0807, 0.8387], ["O", 0.3252, 0.6843, 0.9593], ["O", 0.4623, 0.2881, 0.9067], ["Hf", 0.0552, 0.4208, 0.767], ["O", 0.8601, 0.5926, 0.7327], ["Hf", 0.8381, 0.4511, 0.9281], ["Hf", 0.7338, 0.1211, 0.8771], ["O", 0.8346, 0.1581, 0.6758], ["Hf", 0.2677, 0.1548, 0.8802], ["O", 0.4838, 0.5174, 0.8997], ["O", 0.7216, 0.5309, 0.9113], ["O", 0.2078, 0.82, 0.7829], ["O", 0.6633, 0.305, 0.6705], ["O", 0.5187, 0.5233, 0.9597], ["Hf", 0.4866, 0.8393, 0.9326], ["O", 0.3446, 0.1067, 0.7782], ["O", 0.5583, 0.0122, 0.9041], ["O", 0.0066, 0.8609, 0.7247], ["O", 0.6162, 0.7352, 0.7297], ["O", 0.7683, 0.8656, 0.7919], ["O", 0.931, 0.8432, 0.8385], ["O", 0.9801, 0.5223, 0.9631], ["O", 0.0649, 0.3396, 0.7259], ["Hf", 0.1751, 0.9742, 0.6967], ["O", 0.3282, 0.6693, 0.6712], ["Hf", 0.0039, 0.1704, 0.6976], ["O", 0.0001, 0.5068, 0.6743], ["Hf", 0.3693, 0.3632, 0.9357], ["O", 0.6764, 0.328, 0.9577], ["O", 0.6481, 0.536, 0.7813], ["Hf", 0.148, 0.6454, 0.933], ["O", 0.8565, 0.29, 0.8561], ["O", 0.5214, 0.9784, 0.6715], ["O", 0.0815, 0.2418, 0.7779], ["O", 0.3317, 0.3187, 0.8009], ["O", 0.9415, 0.723, 0.7903], ["Hf", 0.4293, 0.3147, 0.7024], ["Hf", 0.4889, 0.6416, 0.8616], ["O", 0.3277, 0.1449, 0.6717], ["Hf", 0.9247, 0.9697, 0.8721], ["O", 0.4553, 0.8021, 0.8467], ["Hf", 0.0054, 0.8478, 0.9318], ["O", 0.3093, 0.7611, 0.9052], ["O", 0.7766, 0.3144, 0.7238], ["O", 0.8134, 0.6429, 0.6721], ["O", 0.6535, 0.3532, 0.8372], ["O", 0.7493, 0.9572, 0.8532], ["O", 0.4648, 0.8808, 0.7872], ["O", 0.072, 0.0105, 0.7835], ["Hf", 0.6259, 0.9197, 0.8153], ["O", 0.3846, 0.3772, 0.7422], ["Hf", 0.4048, 0.9822, 0.7562], ["Hf", 0.6326, 0.1395, 0.7007], ["O", 0.6566, 0.6069, 0.8525], ["O", 0.5488, 0.6905, 0.8131], ["O", 0.1971, 0.3486, 0.9595]]}, "definitions": "The barrier for holes is the channel's valence edge less the insulator's, and that for electrons is the insulator's conduction edge less the channel's. By our own rule, the glass's valence edge passes over one filled level for every 20 anions, which in oxides usually puts it 0.2 to 0.7 eV under the highest, and with nitrogen can put it further. Its conduction edge passes over up to as many empty levels that are spread over fewer than ten atoms.", "run_times": ["r²SCAN and HSE06 on the channel's crystal in our DFT code (4 atoms): 11 s on 16 vCPUs (Intel Xeon).", "melt, quench and vibrations of the glass with PET-MAD, 6 runs (103 atoms): 1,896 to 2,025 s each on 4 vCPUs (AMD EPYC).", "r²SCAN relaxation of the glass in our DFT code, 6 runs (103 atoms): 362 to 1,810 s each on 16 vCPUs (Intel Xeon).", "levels of the glass in our DFT code, once with HSE06 and twice with dielectric-dependent PBE0, 6 runs (103 atoms): 726 to 2,652 s each on 16 vCPUs (Intel Xeon).", "melt and quench of the insulator on the channel with PET-MAD, 10 runs (283 atoms): 1,047 to 1,320 s each on 16 vCPUs (AMD EPYC, Intel Xeon).", "r²SCAN relaxation of the stack in our DFT code, 10 runs (373 atoms): 425 to 1,900 s each on 16 vCPUs (AMD EPYC, Intel Xeon)."]}